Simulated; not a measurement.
{"formula": "K2MgCr2O8·2H2O", "space_group": "P-1", "property": "Bader charges", "method": {"name": "r²SCAN, with Bader's analysis of the density", "program": "our DFT code", "known_error": "In our tests on over 100 crystals, our DFT code's and VASP's mean charges of an element differed by 0.01 e in the median, and by about 0.3 e at most, in perchlorates, where our DFT code's match a calculation with all the electrons."}, "notes": ["Sites are numbered by element in the order of the structure's list, and are given only where an element's atoms differ by 0.05 e or more.", "A Bader charge is not an oxidation state: in a salt it's usually smaller, and in an alloy it also counts how the atoms share the space.", "Our own script averages the atoms' charges, and gives any maximum of the density on a bond between two like atoms of a non-metal or metalloid to those atoms.", "The remaining notes are on the crystal's structure and ground state.", "In a chromate or an alkali metal's vanadate, the gap in r²SCAN can be too wide, as four were by 15 to 23% in our tests."], "structure": {"cell": {"a": 5.648, "b": 6.416, "c": 7.514, "alpha": 110.78, "beta": 95.21, "gamma": 109.91}, "sites": [["K", "2i", 0.3413, 0.7039, 0.2399], ["Mg", "1a", 0, 0, 0], ["Cr", "2i", 0.3304, 0.6608, 0.7643], ["O", "2i", 0.0462, 0.9867, 0.2695], ["O", "2i", 0.1166, 0.7104, 0.893], ["O", "2i", 0.228, 0.366, 0.6302], ["O", "2i", 0.3652, 0.8064, 0.6268], ["O", "2i", 0.3889, 0.2511, 0.0832], ["H", "2i", 0.0741, 0.1404, 0.6994], ["H", "2i", 0.1108, 0.1375, 0.3896]], "relaxed_in": "r²SCAN", "starting_structure": "a measured one from the Crystallography Open Database"}, "values": {"mean_charges_e": {"K": 0.88, "Mg": 1.78, "Cr": 2.19, "O": -1.05, "H": 0.64}, "charges_of_unlike_sites_e": {"O1": -1.31, "O2": -1.05, "O3": -0.99, "O4": -0.86, "O5": -1.04}, "mean_basin_volumes_Å3": {"K": 18.7, "Mg": 4.7, "Cr": 7.3, "O": 16.9, "H": 1.7}}, "ground_state": {"method": "r²SCAN", "program": "our DFT code", "energy_above_hull_meV_per_atom": 0, "magnetic_order": "none"}, "run_times": {"this_property": ["Our DFT code, r²SCAN single point with Bader charges (19 atoms, 210 k-points): 12 s on 16 vCPUs (AMD EPYC)."]}}